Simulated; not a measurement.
{"formula": "AcCr4Se8", "space_group": "R-3m", "property": "magnetic ground state among collinear orders", "method": {"name": "r²SCAN+rVV10", "program": "dft", "known_error": "On metals of V to Ni other than oxides and halides in our tests, it told rightly whether a magnet has a net moment or is an antiferromagnet in 82 of 96, made strong magnets' net moments 14% too large on average, and gave moments to 13 of 22 that have no magnetic order."}, "notes": ["The moments are spins alone, and a site's is that within a sphere whose radius is about 0.4 of its atom's shortest bond.", "A label such as Cr1 counts that element's sites, in the structure's order.", "The values with spin–orbit coupling rest on a further run, with no atom moved and the spins started along c. All the others leave it out.", "The polarisation is averaged over about 0.1 eV.", "Moments that are too large can reverse the polarisation's sign, as they do in iron.", "In our tests, without rVV10, r²SCAN made most magnetic metals' net moments too large, a few by over half. A weak moment can be several times too large, and even a large one may not be real.", "Without a U, r²SCAN+rVV10 can turn an insulating sulfide or selenide with moments into a metal, as r²SCAN did GaV₄S₈ in our tests, though most such metals had no gap in HSE06 either."], "caution": "Some of these results are doubtful; see the notes after them.", "structure": {"cell": {"a": 7.259, "c": 21.41}, "sites": [["Cr", "3a", 0, 0, 0], ["Cr", "9e", 0.5, 0, 0], ["Ac", "3b", 0, 0, 0.5], ["Se", "6c", 0, 0, 0.2661], ["Se", "18h", 0.1629, 0.8371, 0.0659]], "relaxed_in": "r²SCAN+rVV10", "starting_structure": "a calculated one from the Alexandria database"}, "values": {"magnetic_order": "ferromagnetic", "kind_of_order_is_decided_in_this_method": false, "net_moment_μB_per_formula_unit": 11.05, "magnetisation_T": 0.4, "site_moments_μB": {"Cr1": 2.82, "Cr2": 2.9, "Se1": -0.22, "Se2": -0.12}, "spin_polarisation_at_fermi_level_percent": 75, "with_spin_orbit": {"sizes_of_spin_moments_μB": {"Cr": 2.88, "Se": 0.14}, "net_spin_moment_μB_per_formula_unit": 11.16}, "without_it_on_the_same_k_points": {"sizes_of_spin_moments_μB": {"Cr": 2.88, "Se": 0.13}, "net_spin_moment_μB_per_formula_unit": 11.24}, "list_of_orders": [{"order": "parallel spins", "energy_meV_per_magnetic_atom": 0}, {"order": "spins opposed in none of the Cr1–Cr2 pairs at 3.63 Å, none of the Cr2–Cr2 pairs at 3.63 Å and all of the Cr1–Cr2 pairs at 7.44 Å", "energy_meV_per_magnetic_atom": 0.5}, {"order": "spins opposed in 1/3 of the Cr1–Cr2 pairs at 3.63 Å, 1/3 of the Cr2–Cr2 pairs at 3.63 Å and 1/3 of the Cr1–Cr2 pairs at 7.44 Å", "energy_meV_per_magnetic_atom": 22}, {"order": "spins opposed in all of the Cr1–Cr2 pairs at 3.63 Å, none of the Cr2–Cr2 pairs at 3.63 Å and none of the Cr1–Cr2 pairs at 7.44 Å", "energy_meV_per_magnetic_atom": 34}]}, "ground_state": {"method": "r²SCAN+rVV10", "program": "dft", "energy_above_hull_meV_per_atom": 70}, "notes_on_the_results": {"notes": ["By their coarse meshes of k-points, the list's energies can be several meV off.", "The magnetic order is undecided, since the lowest states are too close to rank with confidence. One of them has opposed spins and no net moment, and the values are for another.", "This is the lowest state found from 11 collinear starts. The list's distances and energies, per Cr, are from rougher runs with fewer k-points, on the structure relaxed from parallel spins. With the full k-points, and relaxed only where that promised a gain, the best other state lies 0.7 meV per Cr higher. The list leaves out further states, from +22 up.", "The ground state's Fermi level lies about 0.3 eV below a gap of about 0.7 eV, with 1 hole between them for every 13 atoms. It isn't a half-metal: the minority spin has a gap of 1.25 eV, but the Fermi level lies 0.05 eV below it."]}}